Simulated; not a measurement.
{"series": "Core levels after adsorption of NMe3 on the bare (100) faces of cubic nitrides and carbides", "what_changes": "the compound", "about": "These values are gathered from the members' own records, and the series may have further members that aren't given here. A pair of members is compared in the methods that have both. The methods disagree on it if two put it in opposite orders, each by more than any stated margin, and it's otherwise too close to tell if one is within that margin. Signs are counted likewise. A percentage is null where the mean size is within the margin. Agreement between methods doesn't show that they're right.", "quantities": [{"quantity": "N 1s binding energy from the Fermi level, in eV", "methods_and_checks": ["Plane-wave PAW DFT in VASP 6.6.1, as the difference of total energies with and without a core hole, corrected on a surface for the hole's periodic images. Each functional takes the same structure, which r²SCAN+rVV10 in our DFT code relaxed, mostly from a learned potential's proposal. Each element's binding energies are tied to one measured line, so the functionals' agreement on their size shows little, and it's their changes between members that test them. The runs have a frozen core, and on our test molecules r²SCAN's 2p shifts of Al, Si, P and S were on average 6 to 7% larger than all-electron PySCF's, by up to 0.6 eV, and some metals' were off by as large a share or more. A small shift whose initial- and final-state parts nearly cancel can be off by a larger one. A member with unlike atoms of an element gives the sort that its note names. Unless the quantity names an element, that atom can be of another element from one member to the next, as the one that binds comes first. Outside metals each face has its own zero, its vacuum level, so a change of binding energy between faces includes that of their potentials, and spectra wouldn't show it as it stands. Members can differ in their site and coverage, and their own records have the known errors."], "members": [{"member": "bare TiN(100)", "note": "1s of N in NMe3, bonded to 3 C, and to Ti of the surface; its own record has a doubt; its sort is unchecked against measurements. With a hole in every cell the work function is under 2 eV, so the species probably draws too many electrons.", "r²SCAN": 401.47, "RPBE": 401.37, "PBEsol": 401.41}, {"member": "bare cubic TaN(100), distorted", "note": "1s of N in NMe3, bonded to 3 C, and to Ta of the surface; its own record has a doubt; its sort is unchecked against measurements. Here the slab is probably too thin or too distorted, so Ta's lines may be off by 0.8 eV, which can be most of a shift, and others are less sure. With a hole in every cell the work function is under 2 eV, so the species probably draws too many electrons.", "r²SCAN": 401.53, "RPBE": 401.47, "PBEsol": 401.47}], "agreement": {"margin": 0.1, "all methods": {"on_each_member's_sign": {"agree": 2, "disagree": 0}, "on_each_pair's_order": {"agree": 0, "disagree": 0, "too_close_to_tell": 1}}, "RPBE against r²SCAN": {"on_each_member's_sign": {"agree": 2, "disagree": 0}, "on_each_pair's_order": {"agree": 0, "disagree": 0, "too_close_to_tell": 1}, "mean_difference": -0.08, "mean_absolute_difference_as_percent_of_the_mean_size": 0.0, "mean_absolute_difference_in_changes_between_members_as_percent_of_their_mean_size": null}, "PBEsol against r²SCAN": {"on_each_member's_sign": {"agree": 2, "disagree": 0}, "on_each_pair's_order": {"agree": 0, "disagree": 0, "too_close_to_tell": 1}, "mean_difference": -0.06, "mean_absolute_difference_as_percent_of_the_mean_size": 0.0, "mean_absolute_difference_in_changes_between_members_as_percent_of_their_mean_size": null}}}, {"quantity": "shift from free NMe3's N bonded to 3 C, in eV", "methods_and_checks": ["Plane-wave PAW DFT in VASP 6.6.1, as the difference of total energies with and without a core hole, corrected on a surface for the hole's periodic images. Each functional takes the same structure, which r²SCAN+rVV10 in our DFT code relaxed, mostly from a learned potential's proposal. Each element's binding energies are tied to one measured line, so the functionals' agreement on their size shows little, and it's their changes between members that test them. The runs have a frozen core, and on our test molecules r²SCAN's 2p shifts of Al, Si, P and S were on average 6 to 7% larger than all-electron PySCF's, by up to 0.6 eV, and some metals' were off by as large a share or more. A small shift whose initial- and final-state parts nearly cancel can be off by a larger one. A member with unlike atoms of an element gives the sort that its note names. Unless the quantity names an element, that atom can be of another element from one member to the next, as the one that binds comes first. Outside metals each face has its own zero, its vacuum level, so a change of binding energy between faces includes that of their potentials, and spectra wouldn't show it as it stands. Members can differ in their site and coverage, and their own records have the known errors."], "members": [{"member": "bare TiN(100)", "note": "1s of N in NMe3, bonded to 3 C, and to Ti of the surface; counted from free NMe3's N bonded to 3 C; its own record has a doubt; its sort is unchecked against measurements. With a hole in every cell the work function is under 2 eV, so the species probably draws too many electrons.", "r²SCAN": -0.57, "RPBE": -0.75, "PBEsol": -0.6}, {"member": "bare cubic TaN(100), distorted", "note": "1s of N in NMe3, bonded to 3 C, and to Ta of the surface; counted from free NMe3's N bonded to 3 C; its own record has a doubt; its sort is unchecked against measurements. Here the slab is probably too thin or too distorted, so Ta's lines may be off by 0.8 eV, which can be most of a shift, and others are less sure. With a hole in every cell the work function is under 2 eV, so the species probably draws too many electrons.", "r²SCAN": 0.06, "RPBE": -0.09, "PBEsol": 0.04}], "agreement": {"margin": 0.1, "all methods": {"on_each_member's_sign": {"agree": 1, "disagree": 0, "too_close_to_tell": 1}, "on_each_pair's_order": {"agree": 1, "disagree": 0}}, "RPBE against r²SCAN": {"on_each_member's_sign": {"agree": 1, "disagree": 0, "too_close_to_tell": 1}, "on_each_pair's_order": {"agree": 1, "disagree": 0}, "mean_difference": -0.165, "mean_absolute_difference_as_percent_of_the_mean_size": 52.4, "mean_absolute_difference_in_changes_between_members_as_percent_of_their_mean_size": 4.8}, "PBEsol against r²SCAN": {"on_each_member's_sign": {"agree": 1, "disagree": 0, "too_close_to_tell": 1}, "on_each_pair's_order": {"agree": 1, "disagree": 0}, "mean_difference": -0.025, "mean_absolute_difference_as_percent_of_the_mean_size": 7.9, "mean_absolute_difference_in_changes_between_members_as_percent_of_their_mean_size": 1.6}}}, {"quantity": "C 1s binding energy from the Fermi level, in eV", "methods_and_checks": ["Plane-wave PAW DFT in VASP 6.6.1, as the difference of total energies with and without a core hole, corrected on a surface for the hole's periodic images. Each functional takes the same structure, which r²SCAN+rVV10 in our DFT code relaxed, mostly from a learned potential's proposal. Each element's binding energies are tied to one measured line, so the functionals' agreement on their size shows little, and it's their changes between members that test them. The runs have a frozen core, and on our test molecules r²SCAN's 2p shifts of Al, Si, P and S were on average 6 to 7% larger than all-electron PySCF's, by up to 0.6 eV, and some metals' were off by as large a share or more. A small shift whose initial- and final-state parts nearly cancel can be off by a larger one. A member with unlike atoms of an element gives the sort that its note names. Unless the quantity names an element, that atom can be of another element from one member to the next, as the one that binds comes first. Outside metals each face has its own zero, its vacuum level, so a change of binding energy between faces includes that of their potentials, and spectra wouldn't show it as it stands. Members can differ in their site and coverage, and their own records have the known errors."], "members": [{"member": "bare TiN(100)", "note": "1s of C in NMe3, bonded to 3 H and N; its own record has a doubt; its sort is unchecked against measurements. With a hole in every cell the work function is under 2 eV, so the species probably draws too many electrons.", "r²SCAN": 287.1, "RPBE": 286.96, "PBEsol": 286.88}, {"member": "bare cubic TaN(100), distorted", "note": "1s of C in NMe3, bonded to 3 H and N; its own record has a doubt; its sort is unchecked against measurements. Here the slab is probably too thin or too distorted, so Ta's lines may be off by 0.8 eV, which can be most of a shift, and others are less sure. With a hole in every cell the work function is under 2 eV, so the species probably draws too many electrons.", "r²SCAN": 286.86, "RPBE": 286.74, "PBEsol": 286.62}], "agreement": {"margin": 0.1, "all methods": {"on_each_member's_sign": {"agree": 2, "disagree": 0}, "on_each_pair's_order": {"agree": 1, "disagree": 0}}, "RPBE against r²SCAN": {"on_each_member's_sign": {"agree": 2, "disagree": 0}, "on_each_pair's_order": {"agree": 1, "disagree": 0}, "mean_difference": -0.13, "mean_absolute_difference_as_percent_of_the_mean_size": 0.0, "mean_absolute_difference_in_changes_between_members_as_percent_of_their_mean_size": 8.3}, "PBEsol against r²SCAN": {"on_each_member's_sign": {"agree": 2, "disagree": 0}, "on_each_pair's_order": {"agree": 1, "disagree": 0}, "mean_difference": -0.23, "mean_absolute_difference_as_percent_of_the_mean_size": 0.1, "mean_absolute_difference_in_changes_between_members_as_percent_of_their_mean_size": 8.3}}}, {"quantity": "shift from free NMe3's C bonded to 3 H and N, in eV", "methods_and_checks": ["Plane-wave PAW DFT in VASP 6.6.1, as the difference of total energies with and without a core hole, corrected on a surface for the hole's periodic images. Each functional takes the same structure, which r²SCAN+rVV10 in our DFT code relaxed, mostly from a learned potential's proposal. Each element's binding energies are tied to one measured line, so the functionals' agreement on their size shows little, and it's their changes between members that test them. The runs have a frozen core, and on our test molecules r²SCAN's 2p shifts of Al, Si, P and S were on average 6 to 7% larger than all-electron PySCF's, by up to 0.6 eV, and some metals' were off by as large a share or more. A small shift whose initial- and final-state parts nearly cancel can be off by a larger one. A member with unlike atoms of an element gives the sort that its note names. Unless the quantity names an element, that atom can be of another element from one member to the next, as the one that binds comes first. Outside metals each face has its own zero, its vacuum level, so a change of binding energy between faces includes that of their potentials, and spectra wouldn't show it as it stands. Members can differ in their site and coverage, and their own records have the known errors."], "members": [{"member": "bare TiN(100)", "note": "1s of C in NMe3, bonded to 3 H and N; counted from free NMe3's C bonded to 3 H and N; its own record has a doubt; its sort is unchecked against measurements. With a hole in every cell the work function is under 2 eV, so the species probably draws too many electrons.", "r²SCAN": -1.46, "RPBE": -1.64, "PBEsol": -1.5}, {"member": "bare cubic TaN(100), distorted", "note": "1s of C in NMe3, bonded to 3 H and N; counted from free NMe3's C bonded to 3 H and N; its own record has a doubt; its sort is unchecked against measurements. Here the slab is probably too thin or too distorted, so Ta's lines may be off by 0.8 eV, which can be most of a shift, and others are less sure. With a hole in every cell the work function is under 2 eV, so the species probably draws too many electrons.", "r²SCAN": -1.13, "RPBE": -1.3, "PBEsol": -1.18}], "agreement": {"margin": 0.1, "all methods": {"on_each_member's_sign": {"agree": 2, "disagree": 0}, "on_each_pair's_order": {"agree": 1, "disagree": 0}}, "RPBE against r²SCAN": {"on_each_member's_sign": {"agree": 2, "disagree": 0}, "on_each_pair's_order": {"agree": 1, "disagree": 0}, "mean_difference": -0.175, "mean_absolute_difference_as_percent_of_the_mean_size": 13.5, "mean_absolute_difference_in_changes_between_members_as_percent_of_their_mean_size": 3.0}, "PBEsol against r²SCAN": {"on_each_member's_sign": {"agree": 2, "disagree": 0}, "on_each_pair's_order": {"agree": 1, "disagree": 0}, "mean_difference": -0.045, "mean_absolute_difference_as_percent_of_the_mean_size": 3.5, "mean_absolute_difference_in_changes_between_members_as_percent_of_their_mean_size": 3.0}}}, {"quantity": "shift from the substrate's own line, of a surface atom that the species has changed, in eV", "methods_and_checks": ["Plane-wave PAW DFT in VASP 6.6.1, as the difference of total energies with and without a core hole, corrected on a surface for the hole's periodic images. Each functional takes the same structure, which r²SCAN+rVV10 in our DFT code relaxed, mostly from a learned potential's proposal. Each element's binding energies are tied to one measured line, so the functionals' agreement on their size shows little, and it's their changes between members that test them. The runs have a frozen core, and on our test molecules r²SCAN's 2p shifts of Al, Si, P and S were on average 6 to 7% larger than all-electron PySCF's, by up to 0.6 eV, and some metals' were off by as large a share or more. A small shift whose initial- and final-state parts nearly cancel can be off by a larger one. A member with unlike atoms of an element gives the sort that its note names. Unless the quantity names an element, that atom can be of another element from one member to the next, as the one that binds comes first. Outside metals each face has its own zero, its vacuum level, so a change of binding energy between faces includes that of their potentials, and spectra wouldn't show it as it stands. Members can differ in their site and coverage, and their own records have the known errors."], "members": [{"member": "bare TiN(100)", "note": "2p3/2 of surface Ti bonded to 5 N, and to N of the species; its sort is unchecked against measurements", "r²SCAN": 0.18, "RPBE": 0.14, "PBEsol": 0.15}, {"member": "bare cubic TaN(100), distorted", "note": "4f7/2 of surface Ta bonded to 5 N, and to N of the species; its own record has a doubt; its sort is unchecked against measurements. Here the slab is probably too thin or too distorted, so Ta's lines may be off by 0.8 eV, which can be most of a shift, and others are less sure.", "r²SCAN": -0.09, "RPBE": -0.13, "PBEsol": -0.13}], "agreement": {"margin": 0.1, "all methods": {"on_each_member's_sign": {"agree": 1, "disagree": 0, "too_close_to_tell": 1}, "on_each_pair's_order": {"agree": 1, "disagree": 0}}, "RPBE against r²SCAN": {"on_each_member's_sign": {"agree": 1, "disagree": 0, "too_close_to_tell": 1}, "on_each_pair's_order": {"agree": 1, "disagree": 0}, "mean_difference": -0.04, "mean_absolute_difference_as_percent_of_the_mean_size": 29.6, "mean_absolute_difference_in_changes_between_members_as_percent_of_their_mean_size": 0.0}, "PBEsol against r²SCAN": {"on_each_member's_sign": {"agree": 1, "disagree": 0, "too_close_to_tell": 1}, "on_each_pair's_order": {"agree": 1, "disagree": 0}, "mean_difference": -0.035, "mean_absolute_difference_as_percent_of_the_mean_size": 25.9, "mean_absolute_difference_in_changes_between_members_as_percent_of_their_mean_size": 3.7}}}]}